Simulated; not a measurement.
{"series": "AlH3(N(CH3)3)* → AlH2(N(CH3)3)* + H* on Ru(0001)", "what_changes": "the layer that covers the face", "about": "These values are gathered from the members' own records, and the series may have further members that aren't given here. A pair of members is compared in the methods that have both. The methods disagree on it if two put it in opposite orders, each by more than any stated margin, and it's otherwise too close to tell if one is within that margin. Signs are counted likewise. A percentage is null where the mean size is within the margin. Agreement between methods doesn't show that they're right.", "quantities": [{"quantity": "the top above the free molecule, in eV", "methods_and_checks": ["Plane-wave PAW DFT. rev-vdW-DF2 made the structures and vibrations, from starts that learned potentials proposed, and r²SCAN+rVV10, optB88-vdW and RPBE are single points on those structures. optB88-vdW is close kin to rev-vdW-DF2, so their agreement shows little. RPBE has no dispersion, so it binds large fragments too weakly, to the slab and to each other. A star marks what is adsorbed. Energies are electronic, with no zero-point energy unless they say so. PET-MAD ran with D3 dispersion. A covered cell keeps its whole layer, and no barrier to getting through that is counted. Against 15 barriers of small molecules on Ru, Rh, Ir and NiAl, derived from measurements (three are those of functionals that match molecular beams, one of them RPBE), the mean absolute error was 0.41 eV (46% of the mean size) in rev-vdW-DF2, 0.50 (55%) in r²SCAN+rVV10, 0.35 (39%) in optB88-vdW and 0.16 (18%) in RPBE. On average rev-vdW-DF2 put the 7 from the gas 0.56 eV (77%) too low, the 5 splittings on the surface 0.29 eV (31%) too low and the 3 recombinations 0.28 eV (22%) too high. In rev-vdW-DF2, 29 differences between them of over 0.2 eV (0.87 on average) were 58% off, and 86% had the right sign. So rev-vdW-DF2 missed our pass mark (0.2 eV and 25%, with differences under 50% off and 85% right in sign). RPBE met it. Trends between faces are barely tested. No measured case had a halogen, a precursor or a large ligand, or was on Mo or a silicide. That check is of clean faces. Among spectators only two values were checked, water's binding among O on Ru and CO's barrier to burning among O on Rh (with 0.44 of a layer, against the measured 0.5), and the mean absolute error was 0.18 eV (20% of the mean size) in rev-vdW-DF2, 0.33 (37%) in r²SCAN+rVV10, 0.18 (21%) in optB88-vdW and 0.27 (30%) in RPBE. These are too few for a pass."], "members": [{"member": "none", "rev-vdW-DF2": -4.06, "r²SCAN+rVV10": -4.65, "optB88-vdW": -3.84, "RPBE": -2.91}, {"member": "hfac*, 2 in the cell, or 1.3 a nm² (hfac is hexafluoroacetylacetonate, C5HO2F6)", "note": "Its own record lists doubts.", "rev-vdW-DF2": -4.53, "r²SCAN+rVV10": -5.0, "optB88-vdW": -4.44, "RPBE": -3.3}, {"member": "acac*, 4 in the cell, or 2.5 a nm² (acac is acetylacetonate, C5H7O2)", "note": "Its own record lists doubts.", "rev-vdW-DF2": -2.94, "r²SCAN+rVV10": -3.37, "optB88-vdW": -3.11, "RPBE": -1.81}, {"member": "Me-amd*, 5 in the cell, or 3.1 a nm² (Me-amd is N,N'-dimethylacetamidinate, C4H9N2)", "note": "Its own record lists doubts.", "rev-vdW-DF2": -2.08, "r²SCAN+rVV10": -2.7, "optB88-vdW": -1.94, "RPBE": 0.51}, {"member": "Cl*, 6 in the cell, or 5.9 a nm²", "note": "On the lowest proposed path DFT found no saddle, and its start relaxed straight to the products. Its own record lists doubts.", "rev-vdW-DF2": -3.51, "r²SCAN+rVV10": -3.97, "optB88-vdW": -3.5, "RPBE": -2.18}, {"member": "O*, 10 in the cell, or 9.8 a nm²", "note": "Its own record lists doubts. ", "rev-vdW-DF2": -3.07, "r²SCAN+rVV10": -3.52, "optB88-vdW": -2.99, "RPBE": -1.76}, {"member": "F*, 12 in the cell, or 11.8 a nm²", "note": "The saddle's mode hardly changes the reacting Al–H distance, so it's mainly another motion, such as a turn, a slide or an approach to the slab. Its own record lists doubts.", "rev-vdW-DF2": -4.33, "r²SCAN+rVV10": -4.27, "optB88-vdW": -4.19, "RPBE": -3.09}, {"member": "Al*, 14 in the cell, or 13.8 a nm²", "note": "On the lowest proposed path DFT found no saddle, and its start relaxed straight to the products. Its own record lists doubts.", "r²SCAN+rVV10": -1.58, "optB88-vdW": -0.72, "RPBE": 0.0}]}]}